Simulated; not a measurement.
{"formula": "Ba2SrTeO6", "space_group": "R-3", "property": "Seebeck coefficient against doping and temperature", "of": {"carriers": "electrons"}, "method": {"name": "Boltzmann equation at a constant relaxation time, on r²SCAN's bands with spin–orbit coupling", "program": "The DFT code and BoltzTraP2 26.3.1"}, "notes": ["BoltzTraP2 interpolated the bands from 252 k-points that symmetry leaves distinct, and misses further points near the edges by about 1 meV.", "Each mass is that of one parabolic band with as many electrons and the same conductivity or Seebeck coefficient.", "The values without an axis are for grains of all orientations side by side.", "While one sign of carrier conducts, the coefficient depends on how the relaxation time changes with energy, and not on its length. The second set of values has scattering in proportion to the density of states, which in doped crystals missed measurements by more, nearly always falling short, and sometimes had the wrong sign.", "Doping only moves the Fermi level in the static crystal's bands, which is crude at 10²¹ per cm³. Phonon drag and polarons are left out, and whether the crystal can be so doped or so heated isn't calculated.", "The remaining notes are on the crystal's structure and ground state.", "The gap in r²SCAN is typically 20 to 30% too narrow, by our tests."], "caution": "Some of these results are doubtful; see the notes after them.", "values": {"net_doping_per_cm3": [1e+18, 1e+19, 1e+20, 1e+21], "seebeck_coefficient_microvolt_per_K": {"300 K": [-399, -209, -67, -41], "600 K": [-492, -296, -125, -71], "900 K": [-555, -358, -180, -95]}, "seebeck_coefficient_with_scattering_by_density_of_states_microvolt_per_K": {"300 K": [-348, -164, -38, 25], "600 K": [-437, -243, -77, 37], "900 K": [-488, -291, -110, 25]}, "seebeck_coefficient_by_axis_microvolt_per_K": {"a": {"300 K": [-399, -209, -67, -41], "600 K": [-491, -296, -125, -72], "900 K": [-555, -358, -180, -96]}, "c": {"300 K": [-399, -209, -67, -40], "600 K": [-492, -296, -126, -70], "900 K": [-555, -358, -180, -94]}}, "conductivity_over_relaxation_time_1e18_per_ohm_m_s": {"300 K": [0.056, 0.56, 5.1, 33], "600 K": [0.053, 0.53, 4.9, 31], "900 K": [0.048, 0.48, 4.5, 29]}, "conductivity_over_relaxation_time_by_axis_1e18_per_ohm_m_s": {"a": {"300 K": [0.056, 0.55, 5.1, 33], "600 K": [0.052, 0.52, 4.8, 31], "900 K": [0.048, 0.48, 4.4, 29]}, "c": {"300 K": [0.058, 0.57, 5.2, 34], "600 K": [0.054, 0.54, 5.0, 32], "900 K": [0.05, 0.49, 4.6, 30]}}, "fermi_level_above_the_conduction_band_bottom_eV": {"300 K": [-0.05, 0.02, 0.15, 0.49], "600 K": [-0.17, -0.04, 0.13, 0.47], "900 K": [-0.3, -0.12, 0.1, 0.43]}, "conductivity_mass_in_electron_masses": {"300 K": [0.5, 0.5, 0.55, 0.86], "600 K": [0.53, 0.54, 0.58, 0.9], "900 K": [0.58, 0.59, 0.63, 0.96]}, "seebeck_mass_in_electron_masses": {"300 K": [0.48, 0.48, 0.49, 1.4], "600 K": [0.49, 0.49, 0.51, 1.2], "900 K": [0.54, 0.54, 0.58, 1.1]}, "highest_power_factor_over_relaxation_time_1e10_W_per_m_K2_s": {"300 K": 5.5, "600 K": 16, "900 K": 27}, "doping_at_that_power_factor_per_cm3": {"300 K": 1e+21, "600 K": 1e+21, "900 K": 1e+21}, "seebeck_coefficient_at_that_power_factor_microvolt_per_K": {"300 K": -41, "600 K": -71, "900 K": -95}, "with_a_coefficient_of_at_least_100_microvolt_per_K": {"highest_power_factor_over_relaxation_time_1e10_W_per_m_K2_s": {"300 K": 2.8, "600 K": 7.7, "900 K": 25}, "doping_at_that_power_factor_per_cm3": {"300 K": 3e+19, "600 K": 9e+19, "900 K": 8e+20}, "seebeck_coefficient_at_that_power_factor_microvolt_per_K": {"300 K": -137, "600 K": -130, "900 K": -101}}, "gap_of_these_bands_eV": 4.27}, "structure": {"cell": {"a": 6.113, "c": 14.745}, "sites": [["Ba", "6c", 0, 0, 0.2516], ["Sr", "3a", 0, 0, 0], ["Te", "3b", 0, 0, 0.5], ["O", "18f", 0.0399, 0.4721, 0.2422]], "relaxed_in": "r²SCAN", "starting_structure": "a calculated one from the Materials Project"}, "ground_state": {"method": "r²SCAN", "program": "dft", "energy_above_hull_meV_per_atom": 0, "magnetic_order": "none"}, "notes_on_the_results": {"notes": ["The bands have a gap of 4.27 eV, against a gap of 4.26 eV without spin–orbit coupling.", "Within 0.3 eV of their bottom, the conduction bands have minima at Γ (one valley).", "The highest power factor is sought among the dopings of 10¹⁷ to 10²¹ per cm³ that give the coefficient the carriers' own sign, and leave the Fermi level within 0.5 eV of the gap. At 300, 600 and 900 K it is still rising at one of those limits. At 300, 600 and 900 K its coefficient is under 100 μV/K in size, so the carriers' own conduction of heat would leave a poor thermoelectric."], "on_the_method": {"known_error": "In our only tests with gaps over 1 eV in r²SCAN, on three oxides and TiCoSb, whose gaps reach 2.2 eV, it fell short of all 14 measured coefficients, typically by a third."}}, "run_times": {"this_property": ["r²SCAN+SOC single point with band energies, 3 runs (10 atoms, 4×4×4 k-mesh): from 9 s (bands at 28 k-points) to 32 s (bands at 220 k-points) on 16 vCPUs (AMD EPYC), summing to 53 s.", "BoltzTraP2, band interpolation and Boltzmann transport (10 atoms, 10 bands, 252 irreducible k-points): 9 s on 4 vCPUs (AMD EPYC).", "BoltzTraP2, band interpolation and search for valleys (10 atoms, 10 bands, 252 irreducible k-points): 4 s on 4 vCPUs (AMD EPYC).", "Together these used 15 vCPU-minutes."]}}